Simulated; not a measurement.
{"property": "core-level binding energies and their shifts (XPS)", "surface": "amorphous SiO₂ with 4.1 OH per nm²", "species": "RuCpEt(CO)2 (dicarbonyl(cyclopentadienyl)(ethyl)ruthenium), adsorbed whole. No atom of it is within bonding distance of the surface. It accepts 1 hydrogen bond.", "structure_from": "r²SCAN+rVV10 in our DFT code relaxed it, after a search with a learned potential. It's a structure in which the adsorbate stays whole, but not the lowest.", "series": ["Core levels after adsorption of compounds of Ru on amorphous SiO₂ with 4.1 OH per nm², changing the ligands", "Core levels after adsorption of RuCpEt(CO)2 on hydroxylated amorphous oxides, changing the oxide", "Core levels after adsorption of RuCpEt(CO)2 on the metals, nitrides and oxides that meet in selective deposition, changing the surface", "Core levels after adsorption of RuCpEt(CO)2 on amorphous SiO₂, changing how the surface is ended"], "slab": "The slab was cut from a glass that the learned potential PET-MAD-S 1.6 quenched from the melt, and that r²SCAN+rVV10 relaxed to zero stress. Its lower part is held, and the cut bonds there are capped with H or OH. That potential chose which silanols to condense, and annealed the top, and r²SCAN+rVV10 then chose among several forms. Here its cell has 62 O, 29 Si, 22 H, Ru and 9 C in all, on 1.45 nm², which makes 0.69 of the added species per nm². This is one patch of 1.5 nm² of one glass, whose sites differ from each other and from other patches'. It has strained small rings, and hollows about 5 Å deep. The clean face is metastable, as a rearranged form of a slab of 101 atoms lies about 1.6 eV lower in r²SCAN+rVV10.", "definition": "A binding energy is the energy that takes one electron out of that atom's core shell, with the other electrons relaxed and the nuclei held, as in the main line of an X-ray photoelectron spectrum (XPS). It counts from the clean face's vacuum level, with the substrate's own lines held where they are on the clean face, as spectra are aligned in practice. A measured spectrum counts from the sample's Fermi level, and so lies several eV lower, so it's the distances between the lines here, the substrate's included, that compare with one. A shift is this line less the other, so that a positive one is a higher binding energy. Its initial-state part is the change in the depth of the shell's Kohn–Sham level without a hole, and its final-state part is the rest, which is negative where the hole is better screened. Satellites, multiplets and vibrations are left out.", "method": "Plane-wave PAW DFT in VASP 6.6.1, in r²SCAN, HSE06 and PBEsol, all on that one structure, with a cutoff of 450 eV, real-space projectors, Gaussian smearing of 0.05 eV, the Γ point, and the Coulomb kernel cut off across the vacuum. The PAW files are O, Si_GW, H, Ru and C. Each energy is the difference of two self-consistent total energies, with and without the hole (ΔSCF). The hole is spherical and has no spin, and the rest of the core is frozen. The runs have no spin. The electron leaves the slab. Our own classical correction turns the thin slab, with a hole in every cell, into a thick solid with one hole. It treats the hole as a charge in a layered dielectric (after Komsa and Pasquarello, Phys. Rev. Lett. 110, 095505, 2013), whose permittivity is the slab's own answer to a field in r²SCAN. With a hole the bands' fillings are held, with few or no empty bands, so VASP's warnings of too few bands and of their order are expected. The energy is minimised until a step gains under 3 meV, or for at most 16 steps (twice, if those still gain over 30), in PBEsol from the ground state's orbitals, and then in each other functional from the last one's. That aims at the state which grows out of the ground state, though where the hole pulls an empty level down, electrons can drift into it. Charges are Bader's, from critic2, and count the hole's own. They're only a rough guide to a shift, since a hole makes its atom's basin swell, and the border between two atoms of one element moves easily. So a species' gain of Bader electrons overstates what the hole draws from the slab, most of all where its atom is bonded to the surface. A bond here is a distance within about 0.4 Å of the sum of two covalent radii.", "scale": "The calculation gives only differences, so each functional is made to match one measured line of each element, which no shift depends on: Ru 3d5/2 at 280 eV from the Fermi level in ruthenium (as given by the X-Ray Data Booklet), with HSE06 made to match r²SCAN on RuCp2 gas instead; O 1s at 539.9 eV in H2O gas (as given by Ozaki et al., 2016); C 1s at 290.84 eV in CH4 gas (as given by Wang and Chong, 2025); Si 2p3/2 at 107.1 eV in SiH4 gas (our estimate from the 107.3 eV that Ozaki et al., 2016 give for Si 2p, which we take for the doublet's centre). ", "known_errors": "Our lab check was on OH, water and small molecules on oxides, half of them on TiO₂. r²SCAN missed 14 measured shifts between two lines of one element in one sample by 0.30 eV on average, or 11% of their mean size (HSE06 by 0.31 eV and PBEsol by 0.29 eV), and by 1.1 at most, and had the right sign in 14 of the 14 of 0.2 eV or more. It missed 4 distances between lines of unlike elements by 0.34 eV on average, or 0.16% (HSE06 by 0.26 eV and PBEsol by 0.53 eV), and by 0.5 at most. That met our own marks. It had no case like this one, with such a species on this sort of substrate, so these values' errors may be larger. A transition metal's own line in a compound is less sure: r²SCAN missed 6 measured shifts of Ti, Cr, Fe and Co between gases by 0.45 eV on average, or 18% (HSE06 by 0.30 eV). The scale of Ru is set in a metallic crystal, and carries over to other materials less well. On such scales r²SCAN's binding energies of gases were off from measurements by -0.1 to +0.1 eV for Sn, -1.2 to -0.3 eV for Ti, -1.1 to -0.3 eV for Cr, +0.3 to +0.4 eV for Fe and +0.2 to +0.9 eV for Co (at most 0.3%), and no other element was tested. A distance between such a line and another element's has that error too, and shifts between like compounds should be surer. On the molecules by which we chose the PAW files, r²SCAN's shifts differed on average from those of all-electron PySCF, whose whole core relaxes, by 0.34 eV for Ru (5%; 3 molecules; 0.07 eV in the final-state part alone), 0.03 eV for O (2%; 8 molecules; 0.05 eV in the final-state part alone), 0.05 eV for C (1%; 10 molecules; 0.03 eV in the final-state part alone) and 0.18 eV for Si (7%; 6 molecules; 0.11 eV in the final-state part alone). In tests on a few insulators and semiconductors, a line moved by 0.03 eV on average and 0.16 at most with the holes twice as far apart, at the same coverage (21 holes, in PBEsol); by 0.03 eV on average and 0.10 at most with a thicker slab (9 holes, in PBEsol); by 0.01 eV on average and 0.08 at most with a finer k-mesh (15 holes, in PBEsol); by 0.03 eV on average and 0.13 at most with a cutoff of 600 eV and exact projectors (9 holes, in r²SCAN). Between our thin slabs of one compound, the distance of the substrate's own lines from each other varies by up to about 0.4 eV (0.7 in SrTiO₃). No shift of a surface species from a free molecule was checked against measurements, and such a one also has the error of the face's vacuum level. The lines are for this coverage, and include the field of the species in the other cells. In three PBEsol tests outside metals, a quarter of the coverage moved a line by 0.14 to 0.37 eV, or 14 to 27% of the species' change to the vacuum level. A line also depends on its structure: bonds 0.02 Å shorter moved one molecule's Hf 4f by 0.22 eV.", "substrate": {"about": "Its own lines are of a hole on one atom near the clean slab's middle, which is only 5 Å under its outermost atoms, moved by their initial-state shifts to the mean of that element's atoms there.", "binding_energy_eV": {"Si 2p3/2": {"r²SCAN": 108.86, "HSE06": 108.91, "PBEsol": 108.59}, "O 1s": {"r²SCAN": 538.2, "HSE06": 538.17, "PBEsol": 538.16}}, "standard_deviation_of_those_atoms'_levels_in_r²SCAN_eV": {"Si": 0.18, "O": 0.16}, "electronic_permittivity_in_the_slab's_middle_in_r²SCAN": 2.3, "change_of_the_vacuum_level_from_the_clean_face's_in_r²SCAN_eV": -0.36}, "lines": [{"line": "Ru 3d5/2", "atom": "Ru1", "which_is": "Ru in RuCpEt(CO)2 (which has no bond to the surface), bonded to 8 C", "atoms_like_it_with_itself": 1, "bond_lengths_ang": {"C": "1.82 to 2.30"}, "height_over_the_clean_face's_outermost_heavy_atom_ang": -0.1, "binding_energy_eV": {"r²SCAN": 286.89, "HSE06": 286.78, "PBEsol": 286.63}, "shifts": [{"from": "free RuCpEt(CO)2's Ru bonded to 8 C", "eV": {"r²SCAN": -0.39, "HSE06": -0.42, "PBEsol": -0.45}, "initial-state_part_in_r²SCAN_eV": 0.35, "final-state_part_in_r²SCAN_eV": -0.74}], "in_r²SCAN": {"bader_charge_without_and_with_the_hole_e": [0.76, 0.41], "species'_gain_of_bader_electrons_with_the_hole": 0.05, "correction_for_the_hole's_images_already_included_eV": 2.33}}, {"line": "O 1s", "atom": "O2", "which_is": "O in RuCpEt(CO)2 (which has no bond to the surface), bonded to C", "atoms_like_it_with_itself": 2, "bond_lengths_ang": {"C": [1.15]}, "height_over_the_clean_face's_outermost_heavy_atom_ang": -2.9, "binding_energy_eV": {"r²SCAN": 538.24, "HSE06": 538.29, "PBEsol": 538.21}, "shifts": [{"from": "the substrate's own line", "eV": {"r²SCAN": 0.04, "HSE06": 0.12, "PBEsol": 0.05}, "initial-state_part_in_r²SCAN_eV": 0.88, "final-state_part_in_r²SCAN_eV": -0.84}, {"from": "free RuCpEt(CO)2's O bonded to C", "eV": {"r²SCAN": -0.54, "HSE06": -0.57, "PBEsol": -0.6}, "initial-state_part_in_r²SCAN_eV": 0.28, "final-state_part_in_r²SCAN_eV": -0.82}], "in_r²SCAN": {"bader_charge_without_and_with_the_hole_e": [-1.16, -0.69], "species'_gain_of_bader_electrons_with_the_hole": 0.05, "range_of_the_like_atoms'_initial-state_shifts_from_this_one_eV": [0.0, 0.22], "correction_for_the_hole's_images_already_included_eV": 2.27}}, {"line": "C 1s", "atom": "C3", "which_is": "C in RuCpEt(CO)2 (which has no bond to the surface), bonded to O and Ru", "atoms_like_it_with_itself": 2, "bond_lengths_ang": {"O": [1.15], "Ru": [1.86]}, "height_over_the_clean_face's_outermost_heavy_atom_ang": -1.8, "binding_energy_eV": {"r²SCAN": 292.21, "HSE06": 292.61, "PBEsol": 292.15}, "shifts": [{"from": "free RuCpEt(CO)2's C bonded to O and Ru", "eV": {"r²SCAN": -0.47, "HSE06": -0.51, "PBEsol": -0.53}, "initial-state_part_in_r²SCAN_eV": 0.29, "final-state_part_in_r²SCAN_eV": -0.76}], "in_r²SCAN": {"bader_charge_without_and_with_the_hole_e": [0.98, 0.38], "species'_gain_of_bader_electrons_with_the_hole": 0.05, "range_of_the_like_atoms'_initial-state_shifts_from_this_one_eV": [0.0, 0.22], "correction_for_the_hole's_images_already_included_eV": 2.31}}, {"line": "C 1s", "atom": "C4", "which_is": "C in RuCpEt(CO)2 (which has no bond to the surface), bonded to 2 H, C and Ru", "atoms_like_it_with_itself": 1, "bond_lengths_ang": {"H": [1.09, 1.09], "C": [1.52], "Ru": [2.16]}, "height_over_the_clean_face's_outermost_heavy_atom_ang": 0.3, "binding_energy_eV": {"r²SCAN": 288.84, "HSE06": 288.82, "PBEsol": 288.95}, "shifts": [{"from": "free RuCpEt(CO)2's C bonded to 2 H, C and Ru", "eV": {"r²SCAN": -0.59, "HSE06": -0.6, "PBEsol": -0.64}, "initial-state_part_in_r²SCAN_eV": 0.11, "final-state_part_in_r²SCAN_eV": -0.7}], "in_r²SCAN": {"bader_charge_without_and_with_the_hole_e": [-0.16, -1.06], "species'_gain_of_bader_electrons_with_the_hole": 0.05, "correction_for_the_hole's_images_already_included_eV": 2.37}}, {"line": "C 1s", "atom": "C5", "which_is": "C in RuCpEt(CO)2 (which has no bond to the surface), bonded to H, 2 C and Ru", "atoms_like_it_with_itself": 5, "bond_lengths_ang": {"H": [1.08], "C": [1.42, 1.43], "Ru": [2.28]}, "height_over_the_clean_face's_outermost_heavy_atom_ang": 2.0, "binding_energy_eV": {"r²SCAN": 290.21, "HSE06": 290.23, "PBEsol": 290.28}, "shifts": [{"from": "free RuCpEt(CO)2's C bonded to H, 2 C and Ru (the one at 290.69 eV in r²SCAN, 1.42, 1.43 and 2.29 Å from its heavy neighbours)", "eV": {"r²SCAN": -0.47, "HSE06": -0.52, "PBEsol": -0.5}, "initial-state_part_in_r²SCAN_eV": 0.18, "final-state_part_in_r²SCAN_eV": -0.65}], "in_r²SCAN": {"bader_charge_without_and_with_the_hole_e": [-0.09, -1.23], "species'_gain_of_bader_electrons_with_the_hole": 0.05, "range_of_the_like_atoms'_initial-state_shifts_from_this_one_eV": [-0.14, 0.08], "correction_for_the_hole's_images_already_included_eV": 2.42}}, {"line": "C 1s", "atom": "C6", "which_is": "C in RuCpEt(CO)2 (which has no bond to the surface), bonded to 3 H and C", "atoms_like_it_with_itself": 1, "bond_lengths_ang": {"H": [1.09, 1.09, 1.1], "C": [1.52]}, "height_over_the_clean_face's_outermost_heavy_atom_ang": 1.4, "binding_energy_eV": {"r²SCAN": 289.73, "HSE06": 289.69, "PBEsol": 289.71}, "shifts": [{"from": "free RuCpEt(CO)2's C bonded to 3 H and C", "eV": {"r²SCAN": -0.4, "HSE06": -0.41, "PBEsol": -0.45}, "initial-state_part_in_r²SCAN_eV": 0.2, "final-state_part_in_r²SCAN_eV": -0.6}], "in_r²SCAN": {"bader_charge_without_and_with_the_hole_e": [-0.04, -1.11], "species'_gain_of_bader_electrons_with_the_hole": 0.04, "correction_for_the_hole's_images_already_included_eV": 2.46}}], "agreement_of_the_functionals": {"shifts_whose_sign_they_agree_on": 6, "shifts_whose_sign_they_disagree_on": 0, "other_shifts_within_0.1_eV_of_zero_in_one_or_more": 1, "their_mean_span": "0.06 eV, or 14% of the shifts' mean size"}, "clean_face's_top_atoms'_binding_energies_in_r²SCAN_eV": ["O bonded to H and Si, 0.0 Å deep: 537.80", "O bonded to H and Si, 0.4 Å deep: 538.92", "O bonded to 2 Si, 2.8 Å deep: 538.15"], "structure": {"about": "In Å, with z along the outward normal. The atoms with lines are numbered, and the rest of the species and the slab's nearest atoms follow.", "cell_ang": [[12.048, 0.0, 0.0], [-0.184, 12.041, 0.0], [0.0, 0.0, 23.0]], "atoms": ["Ru1 0.00 0.00 0.00", "O2 1.06 -0.40 -2.79", "C3 0.68 -0.26 -1.71", "C4 0.39 -2.08 0.42", "C5 -0.41 0.89 2.06", "C6 -0.53 -2.67 1.48", "C -0.54 1.94 1.09", "C 0.71 2.13 0.48", "C 1.64 1.21 1.07", "C 0.94 0.46 2.05", "H -1.19 0.51 2.70", "H -1.45 2.47 0.87", "H 0.95 2.85 -0.29", "H 2.69 1.14 0.83", "H 1.36 -0.33 2.64", "H -0.24 -3.70 1.70", "H -1.57 -2.68 1.15", "H -0.49 -2.11 2.42", "H 0.32 -2.66 -0.50", "H 1.43 -2.10 0.74", "C -1.63 -0.55 -0.58", "O -2.69 -0.89 -0.92", "H -3.89 0.35 -0.42", "H -7.89 -0.54 -0.04", "O -7.17 0.94 -0.41", "O -15.19 -8.49 -0.66", "O -8.11 -1.48 0.11", "O -9.24 -3.50 -1.13", "O -8.42 3.21 -0.73", "O -4.44 1.13 -0.24", "O -8.30 -1.47 -2.54", "O -4.22 -3.36 -0.32", "O -13.82 0.36 -3.48", "H -8.48 4.16 -0.96", "H -4.24 -4.02 0.38", "O -4.79 -2.43 -2.67", "O -10.74 -5.58 -1.14", "O -12.56 -4.65 -2.80", "O -13.35 -9.11 -2.34", "Si -7.28 2.27 -1.35", "Si -8.06 -2.40 -1.20", "Si -14.14 -7.82 -1.71", "H -6.25 0.78 -0.13", "O 0.93 -0.48 -6.10", "O -13.03 -6.78 -1.18", "O -13.55 -2.32 -3.85"]}, "run_times": ["the ground state of a slab in VASP, in PBEsol and then r²SCAN and then HSE06, with its answer to a field (123 atoms): 1,211 s on 16 vCPUs (AMD EPYC).", "a core hole of a slab in VASP, in PBEsol and then r²SCAN and then HSE06, 6 runs (123 atoms): 595 to 818 s each on 16 vCPUs (AMD EPYC, Intel Xeon)."]}